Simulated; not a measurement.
{"series": "Monolayers with Hf on the site of an anion beside a vacancy on the site of an anion across the layer", "what_changes": "the host", "about": "These values are gathered from the members' own records, and the series may have further members that aren't given here. A pair of members is compared in the methods that have both. The methods disagree on it if two put it in opposite orders, each by more than any stated margin, and it's otherwise too close to tell if one is within that margin. Signs are counted likewise. A percentage is null where the mean size is within the margin. Agreement between methods doesn't show that they're right.", "quantities": [{"quantity": "the neutral defect's formation energy, with every element from its own phase, in eV", "methods_and_checks": ["Plane-wave DFT, of single defects or pairs in free-standing monolayers, in cells of 72 to 252 sites at Γ, with no spin–orbit coupling. Each charge's lowest shape and spin was searched for, and charged cells are corrected to a lone defect. HSE06, r²SCAN+rVV10 and rev-vdW-DF2 are relaxed on their own lattices. The screened hybrid, whose exact exchange follows the sheet's screening, is a single point on HSE06's structure. X_Y is X on a site of Y, v a vacancy, ad an adatom and i an interstitial. The levels missed their lab check, by about 15% of the gap against 12 that were measured on substrates, and ordered those no better than chance. HSE06's type of doping was right in 24 of 26 cases. No formation energy was checked against a measurement."], "members": [{"member": "Hf_S–v_S(across) in HfS₂", "note": "The defect overlaps its images, so this value depends on the cell's size. In r²SCAN+rVV10 it moves by +0.13 eV from Γ to the zone's boundary.", "HSE06": 9.27, "r²SCAN+rVV10": 9.41, "rev-vdW-DF2": 8.4}, {"member": "Hf_Se–v_Se(across) in HfSe₂", "note": "The defect overlaps its images, so this value depends on the cell's size. In r²SCAN+rVV10 it moves by +0.32 eV from Γ to the zone's boundary. In r²SCAN+rVV10 and rev-vdW-DF2 a carrier spreads over the cell, unlike in HSE06. At the charge 0, r²SCAN+rVV10 has another shape or spin than HSE06, and rev-vdW-DF2 starts from that.", "HSE06": 8.86, "r²SCAN+rVV10": 8.86, "rev-vdW-DF2": 7.67}], "agreement": {"margin": 0.1, "all methods": {"on_each_member's_sign": {"agree": 2, "disagree": 0}, "on_each_pair's_order": {"agree": 1, "disagree": 0}}, "r²SCAN+rVV10 against HSE06": {"on_each_member's_sign": {"agree": 2, "disagree": 0}, "on_each_pair's_order": {"agree": 1, "disagree": 0}, "mean_difference": 0.07, "mean_absolute_difference_as_percent_of_the_mean_size": 0.8, "mean_absolute_difference_in_changes_between_members_as_percent_of_their_mean_size": 34.1}, "rev-vdW-DF2 against HSE06": {"on_each_member's_sign": {"agree": 2, "disagree": 0}, "on_each_pair's_order": {"agree": 1, "disagree": 0}, "mean_difference": -1.03, "mean_absolute_difference_as_percent_of_the_mean_size": 11.4, "mean_absolute_difference_in_changes_between_members_as_percent_of_their_mean_size": 78.0}}}, {"quantity": "the (+1/0) level, in eV above the middle of each method's own gap", "methods_and_checks": ["Plane-wave DFT, of single defects or pairs in free-standing monolayers, in cells of 72 to 252 sites at Γ, with no spin–orbit coupling. Each charge's lowest shape and spin was searched for, and charged cells are corrected to a lone defect. HSE06, r²SCAN+rVV10 and rev-vdW-DF2 are relaxed on their own lattices. The screened hybrid, whose exact exchange follows the sheet's screening, is a single point on HSE06's structure. X_Y is X on a site of Y, v a vacancy, ad an adatom and i an interstitial. The levels missed their lab check, by about 15% of the gap against 12 that were measured on substrates, and ordered those no better than chance. HSE06's type of doping was right in 24 of 26 cases. No formation energy was checked against a measurement."], "members": [{"member": "Hf_S–v_S(across) in HfS₂", "note": "HSE06's gap is 2.18 eV.", "HSE06": 0.61, "screened hybrid": 0.62, "r²SCAN+rVV10": 0.5, "rev-vdW-DF2": 0.34}, {"member": "Hf_Se–v_Se(across) in HfSe₂", "note": "HSE06's gap is 1.36 eV. In r²SCAN+rVV10, rev-vdW-DF2 and r²SCAN+rVV10 with spin–orbit coupling a carrier spreads over the cell, unlike in HSE06. At the charge 0, r²SCAN+rVV10 has another shape or spin than HSE06, and rev-vdW-DF2 starts from that.", "HSE06": 0.38, "screened hybrid": 0.4, "r²SCAN+rVV10": 0.27, "rev-vdW-DF2": 0.09}], "agreement": {"margin": 0.1, "all methods": {"on_each_member's_sign": {"agree": 1, "disagree": 0, "too_close_to_tell": 1}, "on_each_pair's_order": {"agree": 1, "disagree": 0}}, "screened hybrid against HSE06": {"on_each_member's_sign": {"agree": 2, "disagree": 0}, "on_each_pair's_order": {"agree": 1, "disagree": 0}, "mean_difference": 0.015, "mean_absolute_difference_as_percent_of_the_mean_size": 3.0, "mean_absolute_difference_in_changes_between_members_as_percent_of_their_mean_size": 4.3}, "r²SCAN+rVV10 against HSE06": {"on_each_member's_sign": {"agree": 2, "disagree": 0}, "on_each_pair's_order": {"agree": 1, "disagree": 0}, "mean_difference": -0.11, "mean_absolute_difference_as_percent_of_the_mean_size": 22.2, "mean_absolute_difference_in_changes_between_members_as_percent_of_their_mean_size": 0.0}, "rev-vdW-DF2 against HSE06": {"on_each_member's_sign": {"agree": 1, "disagree": 0, "too_close_to_tell": 1}, "on_each_pair's_order": {"agree": 1, "disagree": 0}, "mean_difference": -0.28, "mean_absolute_difference_as_percent_of_the_mean_size": 56.6, "mean_absolute_difference_in_changes_between_members_as_percent_of_their_mean_size": 8.7}}}, {"quantity": "the (0/-1) level, in eV above the middle of each method's own gap", "methods_and_checks": ["Plane-wave DFT, of single defects or pairs in free-standing monolayers, in cells of 72 to 252 sites at Γ, with no spin–orbit coupling. Each charge's lowest shape and spin was searched for, and charged cells are corrected to a lone defect. HSE06, r²SCAN+rVV10 and rev-vdW-DF2 are relaxed on their own lattices. The screened hybrid, whose exact exchange follows the sheet's screening, is a single point on HSE06's structure. X_Y is X on a site of Y, v a vacancy, ad an adatom and i an interstitial. The levels missed their lab check, by about 15% of the gap against 12 that were measured on substrates, and ordered those no better than chance. HSE06's type of doping was right in 24 of 26 cases. No formation energy was checked against a measurement."], "members": [{"member": "Hf_S–v_S(across) in HfS₂", "note": "HSE06's gap is 2.18 eV. The defect overlaps its images, so this value depends on the cell's size. In r²SCAN+rVV10 it moves by +0.14 eV from Γ to the zone's boundary. At the charge -1, r²SCAN+rVV10 has another shape or spin than HSE06, and rev-vdW-DF2 starts from that. At the charge -1 the carrier is lower when spread over the cell in r²SCAN+rVV10, where a higher state that holds it is counted.", "HSE06": 1.19, "screened hybrid": 1.22, "r²SCAN+rVV10": 1.14}, {"member": "Hf_Se–v_Se(across) in HfSe₂", "note": "HSE06's gap is 1.36 eV. At the charge 0, r²SCAN+rVV10 has another shape or spin than HSE06, and rev-vdW-DF2 starts from that. At the charge -1 the carrier is lower when spread over the cell in HSE06, where a higher state that holds it is counted.", "HSE06": 1.0, "screened hybrid": 0.95}], "agreement": {"margin": 0.1, "all methods": {"on_each_member's_sign": {"agree": 2, "disagree": 0}, "on_each_pair's_order": {"agree": 1, "disagree": 0}}, "screened hybrid against HSE06": {"on_each_member's_sign": {"agree": 2, "disagree": 0}, "on_each_pair's_order": {"agree": 1, "disagree": 0}, "mean_difference": -0.01, "mean_absolute_difference_as_percent_of_the_mean_size": 3.7, "mean_absolute_difference_in_changes_between_members_as_percent_of_their_mean_size": 42.1}}}]}